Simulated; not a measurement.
{"property": "capture of carriers at a defect's level", "host": "α-quartz SiO₂", "formula": "SiO2", "space_group": "P3_221", "defect": "S on a site of O next to an interstitial F", "symbol": "S_O–F_i", "level": "(+1/0)", "method": "Every value is calculated by DFT, and not measured, in our plane-wave PAW DFT code. Each is under its method's name: the screened hybrid HSE06; DD-r²SCAN, which is r²SCAN with a share of 1/ε∞ = 0.417 of unscreened exact exchange; the middle-range hybrid HISS; or plain r²SCAN, whose gap is too narrow. The cell has 144 sites, on r²SCAN's lattice, with one mean-value k-point and smooth cutoffs centred on 510 eV (HSE06 and HISS) and 570 eV (DD-r²SCAN and r²SCAN). Each charge's start came from a search of many sites, shapes and spins in r²SCAN and HSE06, on an earlier build. HSE06 relaxed those starts. To find two states that a downhill path joins, one charge's structure is then given the other charge and relaxed. Each method relaxed both states at those spins, and followed each along the line through the minima, with closed shells kept unpolarised. Lower electronic states were searched for at both minima's structures, and not at the other points. The points take a looser SCF tolerance than the default, which moved a test's energy by under 0.2 meV. Where the carrier leaves its orbital on the defect, the difference of the two curves is extended as a straight line. Levels have Kumagai and Oba's correction (Phys. Rev. B 89, 195205), and count from that method's own band edges. The ions beyond the cell are added, as a second vibration that a point charge displaces, to the relaxation energies, Huang–Rhys factors, light, barriers and cross-sections. Cross-sections follow Alkauskas, Yan and Van de Walle (Phys. Rev. B 90, 075202), on each method's anharmonic curves. All take HSE06's electron–phonon coupling with the bands within 26 meV of the edge, uncorrected for the cell's charge, and a point charge's Sommerfeld factor at HSE06's harmonic mean mass. That analysis is by our own code. There is no spin–orbit coupling, dispersion term, vibrational entropy or narrowing of the gap by vibrations.", "lab_check": {"result": "This kind missed most of the marks that were set before it was compared with measurements. Only its levels passed. The figures are HSE06's, mostly for Si, Ge and GaN, and no gate oxide or silicon nitride was checked.", "levels": "Passed in HSE06 and DD-r²SCAN, and missed in the other two. 55 of 57 were found, and missed by 0.13 eV on average (10% of the gap), and by up to 0.67. DD-r²SCAN's missed by 0.13, HISS's by 0.18 and r²SCAN's by 0.28. Differences within a host missed by 0.14 eV, which is 90% of their mean size, though those over 0.2 eV had the right sign in 93% of pairs. The only three in oxides (Ga₂O₃ and ZnO) were all about 0.4 eV too shallow (34 to 71% of their depth). HSE06's gaps of GaN and AlN are 8% too narrow, and the other hybrids' 5 to 16% too wide. Oxides' gaps may be further off.", "relaxation_energies": "Missed. 20 were too large by 0.17 eV on average (53% of the measured mean), as an offset and not a factor, and the other hybrids' were larger still. In GaN about 0.07 eV of that comes from how the measured ones are defined. Changes within a host were good to 28%, and those over 0.1 eV had the right sign in 96% of pairs. Ten phonon energies were 37% too low, largely as they leave out the ions beyond the cell.", "light": "Missed. All 16 energies were too low, by 0.45 eV on average (17%; DD-r²SCAN's missed by 12% and HISS's by 11%) and by up to 1.3 in ZnO, though changes over 0.2 eV within a host all had the right sign. Ten widths in GaN were within 11% on average, but their order was unreliable.", "cross_sections": "Missed badly. 30 of 44 got a value. The 16 that release under three times their relaxation energy were off by a median factor of 10, and by up to 10⁵. The other 14 were off by a median factor of about 6,000, and by up to 10¹⁰ or more, nearly all too low, as were all 7 at attractive centres.", "barriers": "Missed. The cross-sections' own had a value for only 11, which missed by 0.02 eV on average, or as much as their size. Of the 16 classical barriers on the curves, 8 were under 0.1 eV, and the rest were 0.12 to 2.3 eV. So a high barrier or a small cross-section here doesn't show that the real capture is slow."}, "known_error": "A random sample, of 69 levels of 25 defects, was repeated in HSE06 in a cell about twice as large, at one k-point. In gaps over 2 eV the levels moved by 0.3% of the gap on average, the relaxation energies by 1.5% of their mean and the barriers by 5% of theirs. In narrower gaps those were 1.3%, 7% and 27%, the last mostly in a few cases. Cross-sections typically moved under twofold, but at worst by over 10⁵ (in Ge). By the later, fuller set of those repeats, about one in nine distances between the minima, and one in seven Huang–Rhys factors, moved by 10% or more. Searching 26 crossings in all coordinates changed their barriers by about 20% of their mean, and lowered 5 by over 0.1 eV. In a small cell, VASP's HSE06 repeated 172 sums of the two relaxation energies to 0.3% of their mean in the wider gaps, and to 0.5% in the narrower. In one more it ended in another electronic state, and was 55% higher. A barrier that rests on an extended curve is rough. Searching 61 defects again, with three times the random moves, found a lower state at 7 of their 183 stable charges (4%).", "definitions": "Q is the mass-weighted distance along the straight line from the higher charge's minimum (x = 0) to the lower's (x = 1). A charge's relaxation energy is its energy at the other's structure above its own minimum. Its phonon energy is from the cell's curvature along Q about that minimum, and its Huang–Rhys factor counts the phonons in its relaxation. A barrier on the curves is the least classical energy at which the two states meet, with the carrier at its band's edge. Tunnelling or a crossing off the line can make a real activation energy far lower, and a repulsive centre's field adds to it. Marcus's is (released − λ)²/4λ, for the mean relaxation energy λ, where the two are within twofold. A capture is inverted if it releases more than the final charge's relaxation energy. Light's energies are vertical ones, between the level and that band's edge. They're given where they lie in the gap and both charges keep the carrier on the defect, and don't show that it glows. A width is at half height, for a Gaussian. It takes one vibration along the line for all those in the cell, and so is narrower than they would give wherever soft and stiff ones both take part. A cross-section is for direct capture by many phonons alone, into one final structure, and is the coefficient over √(3kT/m), with the density-of-states mass. It leaves out capture through excited or hydrogen-like states, other vibrations, Auger capture and light, so a real one can be far larger. The carrier is taken to be in its band, though many oxides trap holes by themselves. A host's atom between the sites, with an empty site beside it, has sometimes just swung aside by about 1 Å, with its bonds whole. A small v is a vacancy.", "notes_with_values_in_HSE06_unless_they_name_another_method": ["Some of these results are doubtful; see the notes after them."], "band_gap_eV": {"HSE06": 7.82, "DD-r²SCAN": 10.58, "HISS": 8.97, "r²SCAN": 6.61}, "level_above_valence_band_eV": {"HSE06": 3.04, "DD-r²SCAN": 4.58, "HISS": 3.68, "r²SCAN": 2.04}, "distance_between_the_minima_u½Å": {"HSE06": 6.4, "DD-r²SCAN": 6.92, "HISS": 6.69, "r²SCAN": 6.35}, "longest_move_of_an_atom_Å": {"HSE06": 0.9, "DD-r²SCAN": 1.02, "HISS": 0.97, "r²SCAN": 0.87}, "part_of_each_relaxation_energy_from_ions_beyond_the_cell_eV": 0.33, "states": [{"charge": 1, "net_spin_μB": 0, "structure_in_HSE06": "One F lies between the sites, with 1 S at 1.60 Å, 7 O at 2.50 to 2.79 Å and 4 Si at 2.64 to 2.82 Å. One S lies 0.51 Å from a 2-fold site of O, with 1 F at 1.60 Å, 2 Si at 2.22 Å and 1 O at 2.83 Å. Those two atoms are 1.60 Å apart. Only an atom's twelve nearest neighbours are counted, and others may be as near as the last.", "relaxation_energy_eV": {"HSE06": 3.23, "DD-r²SCAN": 3.91, "HISS": 3.72, "r²SCAN": 2.63}, "phonon_energy_meV": {"HSE06": 37, "DD-r²SCAN": 38, "HISS": 38, "r²SCAN": 36}, "Huang_Rhys_factor": {"HSE06": 82.0, "DD-r²SCAN": 98.0, "HISS": 93.0, "r²SCAN": 66.0}}, {"charge": 0, "net_spin_μB": 1, "structure_in_HSE06": "One F lies between the sites, with 1 Si at 1.72 Å. One S lies 0.82 Å from a 2-fold site of O, with 2 Si at 2.13 to 2.25 Å and 1 F at 2.30 Å. Those two atoms are 2.30 Å apart.", "relaxation_energy_eV": {"HSE06": 2.55, "DD-r²SCAN": 2.77, "HISS": 2.72, "r²SCAN": 2.5}, "phonon_energy_meV": {"HSE06": 37, "DD-r²SCAN": 39, "HISS": 38, "r²SCAN": 36}, "Huang_Rhys_factor": {"HSE06": 63.0, "DD-r²SCAN": 65.0, "HISS": 66.0, "r²SCAN": 64.0}}], "electron_capture": {"reaction": "S_O–F_i(+1) + e⁻ → S_O–F_i(0)", "centre": "attractive", "energy_released_eV": {"HSE06": 4.79, "DD-r²SCAN": 6.0, "HISS": 5.29, "r²SCAN": 4.57}, "barrier_rests_on_an_extended_curve_in": "HISS", "barrier_on_the_curves_eV": {"DD-r²SCAN": "not found, as too few points count"}, "Marcus's_barrier_eV": {"HSE06": 0.31, "DD-r²SCAN": 0.53, "HISS": 0.33, "r²SCAN": 0.39}, "emitted_light_eV": {"HSE06": 2.23, "DD-r²SCAN": 3.23, "HISS": 2.57, "r²SCAN": 2.07}, "its_width_at_0_K_eV": {"HSE06": 0.64, "DD-r²SCAN": 0.63, "HISS": 0.64, "r²SCAN": 0.64}, "absorbed_light_that_frees_the_carrier_eV": {"DD-r²SCAN": 9.91}, "doubts_on_the_cross_section": "With the coupling at S_O–F_i(+1) instead, HSE06 gives 1.5e-22 cm². An attractive centre often captures much faster through its hydrogen-like states.", "direct_multiphonon_cross_section_at_300_K_cm²": {"HSE06": 2.3e-20, "HISS": 1.6e-22, "r²SCAN": 2.6e-19}, "its_range_among_the_hybrids_in_decades": 2.2, "in_HSE06": {"coupling_eV_per_u½Å": 0.055, "coupling_taken_at": "S_O–F_i(0)", "Sommerfeld_factor_at_300_K": 25.0, "coefficient_at_300_K_cm³_per_s": 3.8e-13, "cross_section_cm²": {"150 K": 1.2e-20, "450 K": 7.1e-20}, "its_activation_energy_near_300_K_eV": 0.05}}, "hole_capture": {"reaction": "S_O–F_i(0) + h⁺ → S_O–F_i(+1)", "centre": "neutral", "energy_released_eV": {"HSE06": 3.04, "DD-r²SCAN": 4.58, "HISS": 3.68, "r²SCAN": 2.04}, "barrier_on_the_curves_eV": {"HSE06": 0.01, "HISS": 0.0}, "Marcus's_barrier_eV": {"HSE06": 0.0, "DD-r²SCAN": 0.11, "HISS": 0.02, "r²SCAN": 0.03}, "emitted_light_eV": {"DD-r²SCAN": 0.67}, "absorbed_light_that_frees_the_carrier_eV": {"HSE06": 5.59, "DD-r²SCAN": 7.35, "HISS": 6.4, "r²SCAN": 4.54}, "doubts_on_the_cross_section": "A value over 1.0e-14 cm² passes what s-wave scattering allows at 300 K, so it only shows that the capture is very fast.", "direct_multiphonon_cross_section_at_300_K_cm²": {"HSE06": 3.1e-14, "DD-r²SCAN": 2.1e-15, "HISS": 3.9e-14, "r²SCAN": 7.9e-16}, "its_range_among_the_hybrids_in_decades": 1.3, "in_HSE06": {"coupling_eV_per_u½Å": 0.014, "coupling_taken_at": "S_O–F_i(+1)", "Sommerfeld_factor_at_300_K": 1.0, "coefficient_at_300_K_cm³_per_s": 1.8e-07, "cross_section_cm²": {"150 K": 4.7e-14, "450 K": 2.3e-14}, "its_activation_energy_near_300_K_eV": -0.02}}, "agreement_between_methods": {"the_level_lies": {"in the gap's lower half": "HSE06, DD-r²SCAN, HISS and r²SCAN"}, "the_lower_barrier_on_the_curves_is": {"the hole's": "HSE06, HISS and r²SCAN"}, "the_electron's_capture_is": {"inverted": "HSE06, DD-r²SCAN, HISS and r²SCAN"}, "the_hole's_capture_is": {"not inverted": "HSE06, HISS and r²SCAN", "inverted": "DD-r²SCAN"}, "range_of_λ_among_the_hybrids_as_percent_of_its_mean": 14}, "atoms_in_HSE06": {"orbital_that_takes_the_carrier": "By Löwdin's projections at x = 0.5 and one k-point, which can make like atoms differ, it has 62% on S1 (mostly p) and 24% on F1 (mostly p), and 0% on the half of the atoms that is furthest from the defect.", "bonds_and_near_distances_that_change_most_Å_from_+1_to_0": ["Si2–F1 2.696 → 1.718", "F1–S1 1.604 → 2.302", "Si1–S1 2.221 → 2.132", "Si2–O2 1.581 → 1.667", "Si2–O1 1.588 → 1.640", "Si2–O3 1.579 → 1.617"], "columns": "atom | place at x = 0, in Å from the defect's middle | move to x = 1, in Å | moments at x = 0 and 1, in μB | Bader charges likewise", "nearest_atoms": ["F1 | -0.64 -0.03 -0.48 | -0.47 0.15 0.75 | 0.00 0.14 | -0.69 -0.81", "S1 | 0.64 0.03 0.48 | 0.51 0.00 0.21 | 0.00 0.70 | -0.06 -0.77", "Si1 | 1.08 2.15 0.01 | 0.02 -0.10 0.01 | 0.00 0.04 | 3.25 3.25", "Si2 | -0.71 -0.41 2.19 | -0.02 0.06 -0.31 | 0.00 0.02 | 3.26 3.29", "O2 | 0.31 -0.88 3.30 | -0.12 0.04 -0.12 | 0.00 0.00 | -1.67 -1.67", "O3 | -1.50 0.91 2.55 | -0.01 -0.01 -0.01 | 0.00 0.00 | -1.66 -1.67"]}, "curves_in_HSE06": {"columns": "x | Q in u½Å | the cell's energy in eV above its own minimum, of S_O–F_i(+1) | of S_O–F_i(0). Brackets mark a point that the curve leaves out, as one charge's electrons are changing their state there or before it, and a dash one that wasn't obtained.", "points": ["-0.61 | -3.93 | 2.575 | (6.127)", "-0.44 | -2.83 | 1.383 | (4.992)", "-0.29 | -1.85 | 0.600 | 3.948", "-0.15 | -0.95 | 0.159 | 3.035", "0.00 | 0.00 | 0.000 | 2.219", "0.12 | 0.80 | 0.102 | 1.697", "0.25 | 1.60 | 0.378 | 1.305", "0.38 | 2.40 | 0.772 | 1.000", "0.50 | 3.20 | 1.226 | 0.737", "0.62 | 4.00 | 1.686 | 0.490", "0.75 | 4.80 | 2.119 | 0.262", "0.88 | 5.60 | 2.515 | 0.079", "1.00 | 6.40 | 2.898 | 0.000", "1.17 | 7.52 | 3.544 | 0.245", "1.26 | 8.09 | 4.033 | 0.638", "1.37 | 8.76 | (4.892) | 1.444", "1.47 | 9.38 | – | 2.639"]}, "host_crystal": {"primitive_cell_Å": ["4.9192 0.0000 0.0000", "-2.4596 4.2602 0.0000", "0.0000 0.0000 5.4160"], "supercell_matrix": [[-2, 1, 0], [-2, -3, 0], [2, 1, 2]], "nearest_image_Å": 13, "means_over_directions_in_r²SCAN": {"optical_permittivity": 2.4, "static_permittivity": 4.5, "mean_longitudinal_optical_phonon_meV": 124}, "masses_of_one_band_and_valley_in_HSE06": {"electron": {"density_of_states": 0.49, "harmonic_mean": 0.49}, "hole": {"density_of_states": 4.2, "harmonic_mean": 3.0}}}, "notes_on_the_results": {"notes_with_values_in_HSE06_unless_they_name_another_method": ["At the other charge's structure S_O–F_i(+1) has a lower electronic state than the one whose values are given: by 0.14 eV in HSE06 (net spin 0 μB), 0.64 eV in DD-r²SCAN (net spin 2 μB), 0.38 eV in HISS (net spin 2 μB) and 0.14 eV in r²SCAN (net spin 2 μB).", "This S_O–F_i(0) lies 0.72 eV above the lowest that was found at that charge, and so is metastable. The level between the two charges' lowest states is at 2.32 eV from the valence band's edge.", "In HSE06, DD-r²SCAN, HISS and r²SCAN an atom moves by over 0.6 Å, so one straight vibration describes the change only roughly.", "A level that involves a strongly relaxed state can depend on the cell. "]}, "run_times": ["HSE06 relaxation and search for lower electronic states in our DFT code, 4 runs (145 atoms): 19 to 32 s each on one H100.", "HSE06 in our DFT code: both charges' relaxations, the points of both curves, and the searches for lower electronic states (145 atoms): 251 s on one H100.", "HSE06 relaxation of the perfect supercell, and band edges in the primitive cell, in our DFT code (144 atoms): 15 s on one H200.", "HSE06 electron–phonon couplings with the band edges in our DFT code (145 atoms): 127 s on one H100.", "DD-r²SCAN in our DFT code: both charges' relaxations, the points of both curves, and the searches for lower electronic states (145 atoms): 322 s on one H100.", "DD-r²SCAN relaxation of the perfect supercell, and band edges in the primitive cell, in our DFT code (144 atoms): 16 s on one H200.", "HISS in our DFT code: both charges' relaxations, the points of both curves, and the searches for lower electronic states (145 atoms): 287 s on one H100.", "HISS relaxation of the perfect supercell, and band edges in the primitive cell, in our DFT code (144 atoms): 24 s on one H200.", "r²SCAN in our DFT code: both charges' relaxations, the points of both curves, and the searches for lower electronic states (145 atoms): 1,016 s on 32 vCPUs (AMD EPYC 9755).", "r²SCAN relaxation of the perfect supercell, and band edges in the primitive cell, in our DFT code (144 atoms): 10 s on 32 vCPUs (AMD EPYC)."]}